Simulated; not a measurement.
{"material": "amorphous SiO₂/largely crystalline HfO₂ with an oxide layer of Po, at 10.9×10¹⁴ cations/cm²", "family": "thinner and thicker dipole layers between amorphous silica and largely crystalline hafnia", "design": {"dopant": "Po", "codopant": null, "share": 50, "cations": 12}, "added_cations_1e14_per_cm2": {"Po": 10.88}, "method": "Learned potentials made this structure. NEP89 quenched the two films, and PET-MAD relaxed them, and then, with every mass set to 25 u, melted the middle of the stack at 5000 K, held it at 3200 K for 4.5 ps, cooled it to 1400 K in 9 ps and then to 100 K, and relaxed it. r²SCAN at 500 eV (PAW, Γ point, dipole correction) then relaxed it for up to 12 steps, towards 0.12 eV/Å. Atoms tagged 0 stayed where the potentials put them, and those tagged 2 moved as one body. The undoped stacks' and crystalline oxides' values were calculated beforehand in the DFT code, with the same PAW files. A threshold shift is the vacuum step of a blank, which is the same stack with a layer of HfO₂, less this stack's. The blank's layer has as many cations as this one. What HSE06 adds to the blank is taken from a blank with eight. No cell was tested for whether bonds still join the silica to the hafnia.", "check_against_measurements": "At this dose the method failed its check. With La, Al and Y, mean shifts from the blank were 0.37 V off, where predicting no shift gives 0.29, though the three came out in the measured order. From the stack with no layer, which wasn't the check's zero, they were 0.20 V off. The measured values were interpolated or scaled from other doses, and the other elements and quantities are unchecked at this one. No measured shift was compared for Po.", "limits": "There is no silicon channel, gate metal or fixed charge, and the layer was put at the interface by hand. The potentials have no explicit long-range electrostatics. PET-MAD's energies favour large dipoles more than r²SCAN's do, so it probably exaggerates differences between layers. The slab's free faces can set its gap. The melt's height is fixed by an assumed volume for each oxide, which the added thickness mostly repeats.", "note": "This is one small glass. Its step scatters from glass to glass by 0.6 to 1.2 V, depending on the layer, so only the mean of many is a prediction. A state's shares are as the DFT code divides it among the atoms, and another division would give other shares.", "zero_of_the_shifts": "The blank only adds HfO₂ to HfO₂, which should shift nothing, yet its vacuum step lies 0.41 ± 0.05 V from that of the stack with no layer, for an unknown cause. So the zero of these shifts is unsure by about that much, and those from the blank were mostly more negative than the measured ones.", "threshold_shift_of_all_cells_V": {"mean": -0.994, "standard_error": 0.062, "cells": 125, "mean_from_the_stack_with_no_layer": -0.578}, "r2SCAN": {"vacuum_step_hafnia_less_silica_eV": -0.455, "slab_gap_eV": 1.673, "highest_filled_state_shares": {"Si": 0.0, "O": 0.48, "Hf": 0.02, "Po": 0.5}, "lowest_empty_state_shares": {"Si": 0.0, "O": 0.39, "Hf": 0.03, "Po": 0.58}, "threshold_shift_V": -0.25, "largest_force_left_eV_per_angstrom": 0.744, "dopants": {"Po": {"effective_coordination_number": 3.51, "oxygen_bond_angstrom": 2.103, "share_of_its_oxygens_on_Si": 0.27, "share_of_its_oxygens_on_Hf": 0.68}}, "Si_O_Si_bridges": 42, "oxygens_on_one_Si": 12, "O_O_bonds": 1}, "structure_from_the_learned_potentials": {"cell_angstrom": [10.5, 10.5, 31.0], "elements": "Si Si O O Si O Si O O O O O Si O O O Si O O O O Si O O Si O O O O O Si O O O O O O Si O O Si O O O Si O O O O O O Si O Si O O O Si O Si Si O Si Si Si Si Si O Si O Si O O O O Hf O Hf O O Hf O O Hf Hf Hf O Hf Hf O Hf O O O O O O O O Hf Hf O O O Hf Hf O Hf O O O O O Hf O O Hf Hf O O O Hf O O O O O Hf O O O Hf Hf O O O O Hf Hf Hf O O O O Po O Po O O Po Po O O O Po Po O O O O O O Po O Po Po Po O O O Po O O O O O Po O O O", "tags": "111011001010100101001111001110011000111011100111001000000111101000000110222122221111121121111222212122212212221121122211112111211122212211212121111111111111111111111111111111111111", "positions_angstrom": [[1.038, 8.133, 10.975], [1.72, 5.25, 10.181], [0.757, 9.469, 10.084], [8.092, 8.083, 7.662], [0.222, 2.828, 8.973], [10.253, 7.901, 12.04], [3.524, 4.917, 7.688], [3.116, 3.634, 6.743], [10.346, 1.605, 9.938], [4.098, 6.416, 5.196], [6.763, 9.77, 14.487], [0.769, 2.7, 5.767], [10.342, 0.184, 10.676], [2.774, 8.664, 6.166], [2.64, 6.227, 7.329], [7.572, 1.527, 9.663], [5.498, 5.743, 5.828], [3.067, 4.783, 9.275], [1.29, 6.825, 5.24], [4.812, 10.078, 5.76], [6.147, 9.801, 9.765], [8.382, 3.329, 16.583], [1.237, 6.816, 10.035], [3.798, 9.929, 10.662], [6.309, 0.128, 5.954], [5.06, 5.32, 7.335], [4.914, 8.928, 12.779], [9.96, 2.917, 16.562], [4.279, 7.185, 10.821], [6.863, 2.955, 7.397], [2.055, 2.389, 6.723], [5.068, 1.584, 9.154], [8.638, 1.999, 20.612], [10.346, 6.828, 7.581], [1.585, 2.335, 8.281], [8.13, 5.674, 8.675], [8.97, 1.815, 12.996], [7.291, 0.189, 10.55], [6.659, 0.323, 12.045], [6.619, 6.899, 5.772], [10.118, 0.777, 13.526], [0.504, 4.244, 9.747], [9.087, 7.809, 9.894], [3.594, 10.123, 8.195], [2.75, 7.057, 5.935], [2.207, 5.12, 11.714], [8.316, 6.081, 11.483], [7.555, 8.376, 12.324], [6.418, 1.572, 5.195], [9.166, 7.465, 5.34], [6.113, 5.304, 10.188], [3.431, 10.082, 6.589], [10.021, 4.987, 5.83], [7.791, 7.989, 6.055], [2.642, 0.963, 6.225], [6.151, 4.342, 5.221], [6.517, 0.387, 7.539], [3.877, 8.573, 11.569], [2.294, 8.347, 12.014], [4.653, 10.486, 9.397], [6.451, 9.464, 12.946], [9.66, 3.036, 7.75], [7.7, 5.151, 10.227], [9.029, 7.041, 8.501], [10.364, 6.546, 5.97], [6.956, 3.012, 5.764], [6.589, 1.735, 8.425], [8.534, 3.008, 5.368], [9.867, 3.431, 6.175], [5.482, 4.353, 16.125], [8.725, 7.656, 11.464], [7.341, 9.453, 5.502], [6.098, 7.478, 25.799], [8.49, 9.227, 23.792], [3.29, 0.478, 25.746], [2.122, 3.726, 19.211], [5.769, 2.228, 23.988], [9.907, 0.474, 24.277], [6.097, 0.479, 25.799], [3.24, 9.229, 23.79], [0.056, 2.308, 21.455], [1.896, 10.185, 21.613], [10.007, 7.363, 22.176], [3.586, 2.326, 21.63], [4.282, 5.903, 15.118], [7.241, 9.227, 25.376], [3.6, 2.407, 19.609], [6.183, 5.888, 17.422], [4.656, 7.478, 24.272], [2.134, 3.813, 17.286], [3.842, 9.202, 21.607], [1.273, 0.975, 17.136], [0.662, 4.507, 14.661], [5.769, 5.727, 23.987], [3.24, 2.229, 23.79], [0.848, 0.475, 25.802], [3.24, 5.731, 23.79], [3.194, 1.44, 15.535], [8.538, 3.979, 25.751], [8.695, 5.768, 21.576], [1.993, 5.725, 25.377], [6.097, 3.979, 25.801], [0.518, 9.227, 23.989], [3.507, 3.903, 14.589], [7.242, 5.727, 25.378], [1.993, 2.226, 25.377], [3.406, 5.496, 20.158], [7.242, 2.227, 25.378], [0.848, 3.976, 25.805], [3.288, 3.978, 25.745], [7.042, 6.872, 21.097], [7.094, 4.392, 21.477], [8.49, 2.229, 23.793], [1.43, 2.99, 15.676], [3.831, 9.755, 19.595], [3.29, 7.478, 25.748], [9.905, 7.476, 24.278], [4.656, 3.979, 24.273], [6.133, 1.555, 20.113], [4.587, 4.007, 22.119], [4.469, 7.313, 22.055], [5.403, 5.591, 21.043], [0.518, 5.726, 23.99], [4.476, 0.561, 22.173], [7.655, 2.56, 17.83], [9.33, 7.415, 19.868], [0.517, 2.226, 23.992], [7.322, 3.328, 19.724], [0.937, 5.495, 19.647], [9.964, 0.407, 22.143], [0.849, 7.476, 25.802], [1.994, 9.225, 25.376], [9.905, 3.976, 24.278], [2.544, 6.936, 14.943], [8.539, 7.478, 25.752], [8.539, 0.476, 25.75], [6.014, 9.373, 21.014], [0.066, 9.161, 21.144], [4.657, 0.479, 24.274], [7.238, 8.305, 19.642], [5.768, 9.229, 23.986], [0.436, 9.888, 19.313], [8.49, 5.73, 23.792], [8.788, 4.839, 19.605], [7.317, 0.446, 21.608], [10.084, 7.24, 15.242], [9.99, 0.812, 18.231], [8.804, 10.14, 10.73], [1.878, 3.507, 21.405], [9.628, 6.144, 18.27], [0.888, 6.388, 13.926], [9.36, 9.627, 16.997], [1.839, 1.126, 21.61], [6.114, 3.381, 13.049], [1.877, 5.983, 21.514], [8.168, 3.672, 13.045], [8.502, 9.698, 20.475], [7.734, 7.157, 17.939], [3.954, 6.144, 17.23], [8.12, 4.922, 16.918], [6.523, 9.774, 18.314], [2.007, 8.013, 20.944], [5.215, 2.749, 14.91], [8.143, 3.718, 10.887], [4.516, 5.228, 11.536], [3.405, 7.681, 18.445], [2.162, 10.243, 15.743], [5.896, 6.903, 15.751], [9.549, 9.916, 14.186], [5.349, 7.308, 19.045], [5.01, 0.553, 18.514], [0.745, 1.385, 14.508], [5.005, 6.087, 13.275], [0.405, 0.362, 12.176], [5.884, 4.699, 19.185], [9.872, 4.117, 22.138], [8.455, 8.727, 15.449], [3.578, 9.351, 17.022], [7.648, 2.938, 15.169], [0.538, 2.443, 19.45]]}, "structure_after_r2SCAN": {"cell_angstrom": [10.5, 10.5, 31.0], "elements": "Si Si O O Si O Si O O O O O Si O O O Si O O O O Si O O Si O O O O O Si O O O O O O Si O O Si O O O Si O O O O O O Si O Si O O O Si O Si Si O Si Si Si Si Si O Si O Si O O O O Hf O Hf O O Hf O O Hf Hf Hf O Hf Hf O Hf O O O O O O O O Hf Hf O O O Hf Hf O Hf O O O O O Hf O O Hf Hf O O O Hf O O O O O Hf O O O Hf Hf O O O O Hf Hf Hf O O O O Po O Po O O Po Po O O O Po Po O O O O O O Po O Po Po Po O O O Po O O O O O Po O O O", "tags": "111011001010100101001111001110011000111011100111001000000111101000000110222122221111121121111222212122212212221121122211112111211122212211212121111111111111111111111111111111111111", "positions_angstrom": [[1.112, 8.12, 10.967], [1.796, 5.234, 10.201], [0.803, 9.437, 10.06], [8.092, 8.083, 7.662], [0.228, 2.841, 8.974], [10.332, 7.848, 12.021], [3.524, 4.917, 7.688], [3.116, 3.634, 6.743], [10.347, 1.59, 9.892], [4.098, 6.416, 5.196], [6.987, 9.773, 14.501], [0.769, 2.7, 5.767], [10.402, 0.178, 10.642], [2.774, 8.664, 6.166], [2.64, 6.227, 7.329], [7.572, 1.534, 9.663], [5.498, 5.743, 5.828], [3.125, 4.782, 9.276], [1.29, 6.825, 5.24], [4.812, 10.078, 5.76], [6.174, 9.808, 9.761], [8.853, 3.421, 16.55], [1.326, 6.805, 10.028], [3.849, 9.957, 10.68], [6.309, 0.128, 5.954], [5.06, 5.32, 7.335], [5.01, 8.978, 12.816], [10.432, 2.993, 16.6], [4.409, 7.231, 10.85], [6.863, 2.955, 7.397], [2.055, 2.389, 6.723], [5.068, 1.587, 9.142], [9.358, 2.152, 20.507], [10.346, 6.828, 7.581], [1.585, 2.335, 8.281], [8.13, 5.674, 8.675], [9.097, 1.812, 12.893], [7.338, 0.185, 10.548], [6.738, 0.314, 12.048], [6.619, 6.899, 5.772], [10.359, 0.902, 13.464], [0.567, 4.242, 9.754], [9.139, 7.808, 9.885], [3.594, 10.123, 8.195], [2.75, 7.057, 5.935], [2.286, 5.128, 11.727], [8.322, 6.086, 11.463], [7.652, 8.386, 12.315], [6.418, 1.572, 5.195], [9.166, 7.465, 5.34], [6.152, 5.141, 10.221], [3.431, 10.082, 6.589], [10.021, 4.987, 5.83], [7.791, 7.989, 6.055], [2.642, 0.963, 6.225], [6.151, 4.342, 5.221], [6.517, 0.387, 7.539], [3.975, 8.613, 11.601], [2.379, 8.344, 12.003], [4.676, 10.489, 9.39], [6.58, 9.472, 12.993], [9.66, 3.036, 7.75], [7.752, 5.104, 10.223], [9.029, 7.041, 8.501], [10.364, 6.546, 5.97], [6.956, 3.012, 5.764], [6.589, 1.735, 8.425], [8.534, 3.008, 5.368], [9.867, 3.431, 6.175], [5.724, 4.462, 16.22], [8.792, 7.638, 11.457], [7.341, 9.453, 5.502], [6.86, 7.711, 25.655], [9.252, 9.46, 23.648], [4.053, 0.71, 25.602], [2.815, 3.974, 19.056], [6.531, 2.46, 23.844], [10.669, 0.706, 24.133], [6.86, 0.711, 25.655], [4.003, 9.461, 23.645], [0.805, 2.528, 21.33], [2.639, 10.422, 21.521], [10.787, 7.579, 22.013], [4.34, 2.565, 21.471], [4.715, 6.036, 15.145], [8.004, 9.46, 25.232], [4.301, 2.642, 19.436], [6.712, 6.107, 17.429], [5.418, 7.71, 24.128], [2.589, 3.986, 17.13], [4.595, 9.438, 21.428], [1.763, 1.12, 16.963], [0.99, 4.633, 14.673], [6.531, 5.96, 23.843], [4.002, 2.461, 23.646], [1.611, 0.707, 25.658], [4.002, 5.963, 23.646], [3.63, 1.67, 15.459], [9.301, 4.211, 25.607], [9.46, 5.986, 21.423], [2.756, 5.957, 25.233], [6.86, 4.211, 25.657], [1.281, 9.459, 23.845], [3.878, 4.083, 14.46], [8.005, 5.959, 25.233], [2.756, 2.458, 25.233], [4.126, 5.668, 20.043], [8.005, 2.459, 25.233], [1.61, 4.208, 25.661], [4.051, 4.21, 25.601], [7.818, 7.109, 21.105], [7.829, 4.628, 21.364], [9.252, 2.461, 23.649], [1.861, 3.011, 15.572], [4.535, 10.192, 19.477], [4.052, 7.71, 25.604], [10.668, 7.708, 24.133], [5.419, 4.211, 24.129], [6.827, 1.764, 20.107], [5.332, 4.232, 21.97], [5.178, 7.546, 21.919], [6.131, 5.88, 20.866], [1.28, 5.958, 23.846], [5.221, 0.787, 22.049], [8.154, 2.601, 17.784], [9.976, 7.524, 19.662], [1.28, 2.458, 23.848], [8.008, 3.513, 19.681], [1.641, 5.722, 19.521], [10.706, 0.626, 22.011], [1.612, 7.708, 25.658], [2.757, 9.457, 25.232], [10.668, 4.208, 24.134], [2.893, 7.013, 14.914], [9.301, 7.71, 25.608], [9.301, 0.709, 25.606], [6.744, 9.587, 20.883], [0.839, 9.374, 21.034], [5.42, 0.712, 24.13], [7.927, 8.43, 19.528], [6.53, 9.461, 23.842], [1.138, 10.109, 19.201], [9.252, 5.962, 23.648], [9.502, 4.959, 19.474], [8.122, 0.578, 21.549], [10.439, 7.392, 15.349], [10.603, 1.01, 18.175], [8.862, 10.14, 10.7], [2.617, 3.735, 21.263], [10.219, 6.249, 18.062], [1.212, 6.508, 14.008], [9.881, 9.936, 16.893], [2.585, 1.346, 21.492], [6.393, 3.439, 13.067], [2.634, 6.177, 21.348], [8.412, 3.657, 13.009], [9.254, 9.827, 20.413], [8.408, 7.366, 17.7], [4.449, 6.604, 17.173], [8.622, 5.015, 16.911], [7.256, 9.974, 18.228], [2.748, 8.223, 20.719], [5.428, 2.877, 15.002], [8.344, 3.718, 10.832], [4.617, 5.306, 11.604], [3.746, 8.206, 18.169], [2.774, 10.115, 15.879], [6.456, 6.9, 15.626], [9.822, 10.026, 14.138], [6.206, 7.337, 19.082], [5.833, 0.845, 18.475], [0.955, 1.658, 14.329], [5.33, 6.196, 13.243], [0.56, 0.4, 12.088], [6.546, 4.779, 19.08], [10.632, 4.336, 21.997], [8.826, 8.92, 15.528], [4.596, 9.739, 16.825], [8.111, 3.097, 15.144], [1.236, 2.648, 19.333]]}, "run_times": ["melt and quench of 2 cells with the learned potential PET-MAD, 64 runs (180 atoms): 2,282 to 5,614 s each on 4 vCPUs (AMD EPYC, Intel Xeon).", "r²SCAN relaxation, 125 runs (180 atoms): 620 to 2,383 s each on 16 vCPUs (AMD EPYC, Intel Xeon).", "HSE06 single point, 4 runs (180 atoms): 995 to 1,113 s each on 16 vCPUs (AMD EPYC)."]}